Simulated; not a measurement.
{"formula": "YFeAl4", "space_group": "P2_1/m", "property": "electric field gradients and quadrupole couplings", "method": {"name": "r²SCAN", "program": "dft", "known_error": "In our tests on 74 crystals, none a known magnet or with a U, 83 quadrupole couplings lay typically 10% from the measured ones, but small ones can be far off, and in four salts with nearly degenerate d orbitals Fe's Mössbauer splittings were mostly 1.6 to 3 times too large."}, "notes": ["The gradients are for atoms at rest. Vzz is the tensor's principal value of largest size. A coupling is the size of eQVzz/h, for the isotope's tabulated quadrupole moment Q (Stone, IAEA, INDC(NDS)-0833, 2021). A site's number counts its element's sites in the structure's order.", "The gradients are those of the magnetic state, whose order, uneven filling of the orbitals or slight distortion can give a site a gradient or an asymmetry that the structure's symmetry forbids. Where it makes a site's atoms differ, the largest is given. An NQR line leaves out the hyperfine field of that order, which would split it.", "The remaining notes are on the crystal's structure and ground state.", "r²SCAN puts the magnetic metals Cr, Fe and Co too low in energy beside many of their compounds, so one that has been made can seem unstable, most of all where that element is among its competing phases.", "r²SCAN can give a metal moments that are too large, or that the real one lacks, and can choose the wrong order."], "caution": "Some of these results are doubtful; see the notes after them.", "values": {"sites": {"Y": {"Vzz_1e21_V_per_m2": 3.66, "asymmetry": 0.78}, "Fe": {"Vzz_1e21_V_per_m2": 4.53, "asymmetry": 0.96}, "Al1": {"Vzz_1e21_V_per_m2": 1.63, "asymmetry": 0.92, "Vzz_axis": "at 53° to its shortest bond (to Al)", "isotope": "27Al", "quadrupole_coupling_size_MHz": 5.76, "highest_NQR_line_MHz": 1.54}, "Al2": {"Vzz_1e21_V_per_m2": -3.54, "asymmetry": 0.18, "Vzz_axis": "towards a neighbouring Fe", "isotope": "27Al", "quadrupole_coupling_size_MHz": 12.5, "highest_NQR_line_MHz": 3.74}, "Al3": {"Vzz_1e21_V_per_m2": 2.25, "asymmetry": 0.55, "Vzz_axis": "at 53° to its shortest bond (to Fe)", "isotope": "27Al", "quadrupole_coupling_size_MHz": 7.99, "highest_NQR_line_MHz": 2.28}}}, "structure": {"cell": {"a": 4.107, "b": 6.486, "c": 8.064, "beta": 103.5}, "sites": [["Y", "2e", 0.3923, 0.25, 0.7617], ["Fe", "2e", 0.6913, 0.25, 0.4522], ["Al", "2a", 0, 0, 0], ["Al", "2e", 0.5716, 0.25, 0.1536], ["Al", "4f", 0.1639, 0.0531, 0.3708]], "relaxed_in": "r²SCAN", "starting_structure": "a calculated one from the Alexandria database"}, "ground_state": {"method": "r²SCAN", "program": "dft", "energy_above_hull_meV_per_atom": 98, "magnetic_order": "antiferromagnetic"}, "notes_on_the_results": {"notes": ["By Löwdin's projections, Al1's p orbital along the axis of Vzz holds 0.65 electrons, and the two across it 0.76 each on average; Al2's p orbital along the axis of Vzz holds 0.85 electrons, and the two across it 0.67 each on average; Al3's p orbital along the axis of Vzz holds 0.71 electrons, and the two across it 0.81 each on average. These counts move charge from anions to cations, so they compare only between sites with like neighbours, and to about 0.03 electron. In our tests an imbalance of under 0.2 electron followed the gradient poorly.", "At Y and Fe, a coarser mesh of k-points may change the gradient by up to a quarter, or by 0.04 × 10²¹ V/m² where it is small.", "Where the asymmetry is near 1, Vzz's sign and axis say little.", "The remaining notes are on the crystal's structure and ground state.", "The crystal's relaxation began in space group Cmcm with 12 atoms in the primitive cell, and didn't keep that symmetry.", "Another structure of this formula, one from Alexandria in space group Pmma, lies 56 meV per atom below the crystal.", "Against the structure on which the magnetic orders were first compared, the lowest one's relaxation strains the crystal by up to 3.0% and shifts atoms by up to 0.15 Å."]}, "run_times": {"this_property": ["r²SCAN single point with electric field gradients, 2 runs (24 atoms, spin-polarised): 75 s (210 k-points) and 1.9 min (480 k-points) on 16 vCPUs (Intel Xeon).", "r²SCAN single point (24 atoms, 210 k-points, spin-polarised): 2.5 min on 16 vCPUs (Intel Xeon).", "Together these used 91 vCPU-minutes."]}}